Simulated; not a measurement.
{"formula": "SrTcMnP2", "space_group": "I-4m2", "property": "Bader charges", "method": {"name": "r²SCAN, with Bader's analysis of the density", "program": "our DFT code", "known_error": "In our tests on over 100 crystals, our DFT code's and VASP's mean charges of an element differed by 0.01 e in the median, and by about 0.3 e at most, in perchlorates, where our DFT code's match a calculation with all the electrons."}, "notes": ["A Bader charge is not an oxidation state: in a salt it's usually smaller, and in an alloy it also counts how the atoms share the space.", "Our own script averages the atoms' charges, and gives any maximum of the density on a bond between two like atoms of a non-metal or metalloid to those atoms.", "Electrons between the atoms, as in an electride, count as an atom's unless the density has a maximum there.", "The remaining notes are on the crystal's structure and ground state.", "r²SCAN can give a metal moments that are too large, or that the real one lacks, and can choose the wrong order."], "values": {"mean_charges_e": {"Sr": 1.43, "Tc": 0.12, "Mn": 0.71, "P": -1.13}, "mean_basin_volumes_Å3": {"Sr": 18.7, "Tc": 17.4, "Mn": 11.6, "P": 22.7}}, "structure": {"cell": {"a": 3.909, "c": 12.167}, "sites": [["Sr", "2a", 0, 0, 0], ["Tc", "2c", 0, 0.5, 0.25], ["Mn", "2d", 0, 0.5, 0.75], ["P", "4e", 0, 0, 0.3582]], "relaxed_in": "r²SCAN", "starting_structure": "a calculated one from the Alexandria database"}, "ground_state": {"method": "r²SCAN", "program": "our DFT code", "energy_above_hull_meV_per_atom": 12, "magnetic_order": "ferromagnetic"}, "run_times": {"this_property": ["Our DFT code, r²SCAN single point with Bader charges (5 atoms, 1,024 k-points, spin-polarised): 83 s on 4 vCPUs (Intel Xeon)."]}}